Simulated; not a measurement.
{"property": "core-level binding energies and their shifts (XPS)", "surface": "bare Cu(110)", "species": "What this step leaves on the surface.", "step": "Dissociative adsorption, on bare Cu(110): CoCp(CO)₂ dissociates at its bond to CO", "equation": "CoCp(CO)₂ → Co(C₅H₅)(CO)* + CO*", "notation": "A star marks what is bound to the surface. Cp is cyclopentadienyl and CO is carbonyl.", "molecules": ["CoCp(CO)₂, dicarbonyl(cyclopentadienyl)cobalt"], "structure_from": "r²SCAN+rVV10 in our DFT code relaxed it, after a search with a learned potential. In that functional the step's energy is -2.29 eV, where a negative one is downhill. That doesn't show that the step occurs, and the product may have lower forms.", "series": ["Core levels after a step on several surfaces: CoCp(CO)₂ dissociates at its bond to CO, changing the surface"], "slab": "The slab was cut from the bulk crystal, with 6 atomic layers. The lowest 2 are held at the bulk's places. Here its cell has 72 Cu, Co, 7 C, 5 H and 2 O in all, on 1.08 nm², which makes 0.93 of the added species per nm².", "definition": "A binding energy is the energy that takes one electron out of that atom's core shell, with the other electrons relaxed and the nuclei held, as in the main line of an X-ray photoelectron spectrum (XPS). It counts from the Fermi level. For a shift from a gas, the clean face's work function is added. A shift is this line less the other, so that a positive one is a higher binding energy. Its initial-state part is the change in the depth of the shell's Kohn–Sham level without a hole, and its final-state part is the rest, which is negative where the hole is better screened. Satellites, multiplets and vibrations are left out.", "method": "Plane-wave PAW DFT in VASP 6.6.1, in r²SCAN, RPBE and PBEsol, all on that one structure, with a cutoff of 450 eV, real-space projectors, Gaussian smearing of 0.15 eV, a shifted 4×4 mesh, and the Coulomb kernel cut off across the vacuum. The PAW files are Cu, Co, C, H and O. Each energy is the difference of two self-consistent total energies, with and without the hole (ΔSCF). The hole is spherical and has no spin, and the rest of the core is frozen. The runs have no spin. The electron goes to the Fermi level. Our own classical correction, for a charge and its mirror image with the calculated dipole, takes out the repulsion of the hole's periodic images. Charges are Bader's, from critic2, and count the hole's own. They're only a rough guide to a shift, since a hole makes its atom's basin swell, and the border between two atoms of one element moves easily. So a species' gain of Bader electrons overstates what the hole draws from the slab, most of all where its atom is bonded to the surface. A bond here is a distance within about 0.4 Å of the sum of two covalent radii.", "scale": "The calculation gives only differences, so each functional is made to match one measured line of each element, which no shift depends on: Co 2p3/2 at 778.06 eV from the Fermi level in CoTe₂ (as given by Shelke et al., 2025); C 1s at 290.84 eV in CH4 gas (as given by Wang and Chong, 2025); O 1s at 539.9 eV in H2O gas (as given by Ozaki et al., 2016); Cu 2p3/2 at 932.7 eV from the Fermi level in copper (as given by the X-Ray Data Booklet).", "known_errors": "Our lab check was on faces of metals, clean and with atoms or small molecules. r²SCAN missed 19 measured shifts of the substrate's own top atoms by 0.07 eV on average, or 20% of their mean size (RPBE by 0.06 eV and PBEsol by 0.06 eV), and by 0.1 at most, and had the right sign in 15 of the 15 of 0.2 eV or more. It missed 34 binding energies by 0.20 eV on average, or 0.05% (RPBE by 0.26 eV and PBEsol by 0.27 eV), and by 0.7 at most. In a change of those from one species or surface to another it missed by 0.29 eV, or 23% of the changes' mean size. That met our own marks. It had no case like this one, with such a species on this sort of substrate, so these values' errors may be larger. A transition metal's own line in a compound is less sure: r²SCAN missed 6 measured shifts of Ti, Cr, Fe and Co between gases by 0.45 eV on average, or 18% (HSE06 by 0.30 eV). The scale of Co is set in a metallic crystal, and carries over to other materials less well. On such scales r²SCAN's binding energies of gases were off from measurements by -0.1 to +0.1 eV for Sn, -1.2 to -0.3 eV for Ti, -1.1 to -0.3 eV for Cr, +0.3 to +0.4 eV for Fe and +0.2 to +0.9 eV for Co (at most 0.3%), and no other element was tested. A distance between such a line and another element's has that error too, and shifts between like compounds should be surer. On the molecules by which we chose the PAW files, r²SCAN's shifts differed on average from those of all-electron PySCF, whose whole core relaxes, by 0.04 eV for Co (5%; 2 molecules; 0.17 eV in the final-state part alone), 0.05 eV for C (1%; 10 molecules; 0.03 eV in the final-state part alone), 0.03 eV for O (2%; 8 molecules; 0.05 eV in the final-state part alone) and 0.09 eV for Cu (16%; 3 molecules; 0.10 eV in the final-state part alone). In tests on Al, Cu or Ru, a line moved by 0.02 eV on average and 0.07 at most with the holes twice as far apart, at the same coverage (6 holes, in PBEsol); by 0.01 eV on average and 0.02 at most with a finer k-mesh (6 holes, in PBEsol); by 0.04 eV on average and 0.14 at most with a cutoff of 600 eV and exact projectors (6 holes, in r²SCAN). At the top of a tall species the holes' distance moved one by 0.11 eV. No thicker slab of a metal was tested. No shift of a surface species from a free molecule was checked against measurements, and such a one also has the error of the face's vacuum level. The lines are for this coverage, and include the field of the species in the other cells. In three PBEsol tests outside metals, a quarter of the coverage moved a line by 0.14 to 0.37 eV, or 14 to 27% of the species' change to the vacuum level. A line also depends on its structure: bonds 0.02 Å shorter moved one molecule's Hf 4f by 0.22 eV.", "substrate": {"about": "Its own lines are of a hole in a supercell of 64 atoms of the bulk crystal, at the slab's calculated lattice. The scales' crystals have lattices of their own, so even a pure metal's line can differ a little from the one that sets its scale.", "binding_energy_eV": {"Cu 2p3/2": {"r²SCAN": 932.8, "RPBE": 932.81, "PBEsol": 932.81}}, "clean_face's_work_function_eV": {"r²SCAN": 4.47, "RPBE": 4.26, "PBEsol": 4.56}, "work_function_with_the_species_in_r²SCAN_eV": 4.08}, "lines": [{"line": "Co 2p3/2", "atom": "Co1", "which_is": "Co in C6H5CoO, bonded to 6 C, and to 4 Cu of the surface", "atoms_like_it_with_itself": 1, "bond_lengths_ang": {"C": [1.76, 2.04, 2.09, 2.09, 2.17, 2.18], "surface Cu": [2.54, 2.62, 2.63, 2.7]}, "height_over_the_clean_face's_outermost_heavy_atom_ang": 1.5, "binding_energy_eV": {"r²SCAN": 778.39, "RPBE": 778.45, "PBEsol": 778.48}, "shifts": [{"from": "free CoCp(CO)2's Co bonded to 7 C", "eV": {"r²SCAN": -3.6, "RPBE": -3.62, "PBEsol": -3.39}, "initial-state_part_in_r²SCAN_eV": -0.34, "final-state_part_in_r²SCAN_eV": -3.26}], "in_r²SCAN": {"bader_charge_without_and_with_the_hole_e": [0.41, 0.33], "species'_gain_of_bader_electrons_with_the_hole": 0.95, "correction_for_the_hole's_images_already_included_eV": 0.0}}, {"line": "C 1s", "atom": "C2", "which_is": "C in C6H5CoO, bonded to O and Co, and to 2 Cu of the surface", "atoms_like_it_with_itself": 1, "bond_lengths_ang": {"O": [1.18], "Co": [1.76], "surface Cu": [2.08, 2.09]}, "height_over_the_clean_face's_outermost_heavy_atom_ang": 1.7, "binding_energy_eV": {"r²SCAN": 285.61, "RPBE": 285.57, "PBEsol": 285.78}, "shifts": [{"from": "free CoCp(CO)2's C bonded to O and Co", "eV": {"r²SCAN": -2.74, "RPBE": -2.71, "PBEsol": -2.54}, "initial-state_part_in_r²SCAN_eV": 0.23, "final-state_part_in_r²SCAN_eV": -2.97}], "in_r²SCAN": {"bader_charge_without_and_with_the_hole_e": [0.66, -0.01], "species'_gain_of_bader_electrons_with_the_hole": 0.98, "correction_for_the_hole's_images_already_included_eV": 0.0}}, {"line": "O 1s", "atom": "O3", "which_is": "O in C6H5CoO, bonded to C", "atoms_like_it_with_itself": 1, "bond_lengths_ang": {"C": [1.18]}, "height_over_the_clean_face's_outermost_heavy_atom_ang": 2.4, "binding_energy_eV": {"r²SCAN": 531.2, "RPBE": 531.2, "PBEsol": 531.29}, "shifts": [{"from": "free CoCp(CO)2's O bonded to C", "eV": {"r²SCAN": -3.35, "RPBE": -3.4, "PBEsol": -3.24}, "initial-state_part_in_r²SCAN_eV": -0.33, "final-state_part_in_r²SCAN_eV": -3.02}], "in_r²SCAN": {"bader_charge_without_and_with_the_hole_e": [-1.14, -0.75], "species'_gain_of_bader_electrons_with_the_hole": 0.82, "correction_for_the_hole's_images_already_included_eV": -0.01}}, {"line": "C 1s", "atom": "C4", "which_is": "C in CO, bonded to O, and to Cu of the surface", "atoms_like_it_with_itself": 1, "bond_lengths_ang": {"O": [1.14], "surface Cu": [1.82]}, "height_over_the_clean_face's_outermost_heavy_atom_ang": 1.9, "binding_energy_eV": {"r²SCAN": 286.14, "RPBE": 285.94, "PBEsol": 286.18}, "shifts": [{"from": "free CoCp(CO)2's C bonded to O and Co", "eV": {"r²SCAN": -2.21, "RPBE": -2.34, "PBEsol": -2.13}, "initial-state_part_in_r²SCAN_eV": 1.04, "final-state_part_in_r²SCAN_eV": -3.25}], "in_r²SCAN": {"bader_charge_without_and_with_the_hole_e": [0.96, 0.26], "species'_gain_of_bader_electrons_with_the_hole": 1.14, "correction_for_the_hole's_images_already_included_eV": 0.0}}, {"line": "C 1s", "atom": "C5", "which_is": "C in C6H5CoO, bonded to H, 2 C and Co, and to Cu of the surface", "atoms_like_it_with_itself": 2, "bond_lengths_ang": {"H": [1.09], "C": [1.42, 1.45], "Co": [2.17], "surface Cu": [2.25]}, "height_over_the_clean_face's_outermost_heavy_atom_ang": 2.2, "binding_energy_eV": {"r²SCAN": 284.65, "RPBE": 284.65, "PBEsol": 284.71}, "shifts": [{"from": "free CoCp(CO)2's C bonded to H, 2 C and Co", "eV": {"r²SCAN": -1.78, "RPBE": -1.89, "PBEsol": -1.74}, "initial-state_part_in_r²SCAN_eV": 0.74, "final-state_part_in_r²SCAN_eV": -2.52}], "in_r²SCAN": {"bader_charge_without_and_with_the_hole_e": [-0.24, -1.25], "species'_gain_of_bader_electrons_with_the_hole": 0.76, "correction_for_the_hole's_images_already_included_eV": -0.01}}, {"line": "C 1s", "atom": "C6", "which_is": "C in C6H5CoO, bonded to H, 2 C and Co", "atoms_like_it_with_itself": 3, "bond_lengths_ang": {"H": [1.08], "C": [1.42, 1.42], "Co": [2.09]}, "height_over_the_clean_face's_outermost_heavy_atom_ang": 3.0, "binding_energy_eV": {"r²SCAN": 284.59, "RPBE": 284.57, "PBEsol": 284.63}, "shifts": [{"from": "free CoCp(CO)2's C bonded to H, 2 C and Co", "eV": {"r²SCAN": -1.83, "RPBE": -1.97, "PBEsol": -1.83}, "initial-state_part_in_r²SCAN_eV": 0.47, "final-state_part_in_r²SCAN_eV": -2.3}], "in_r²SCAN": {"bader_charge_without_and_with_the_hole_e": [-0.03, -1.25], "species'_gain_of_bader_electrons_with_the_hole": 0.75, "correction_for_the_hole's_images_already_included_eV": -0.03}}, {"line": "O 1s", "atom": "O7", "which_is": "O in CO, bonded to C", "atoms_like_it_with_itself": 1, "bond_lengths_ang": {"C": [1.14]}, "height_over_the_clean_face's_outermost_heavy_atom_ang": 3.0, "binding_energy_eV": {"r²SCAN": 532.9, "RPBE": 532.82, "PBEsol": 532.91}, "shifts": [{"from": "free CoCp(CO)2's O bonded to C", "eV": {"r²SCAN": -1.65, "RPBE": -1.78, "PBEsol": -1.62}, "initial-state_part_in_r²SCAN_eV": 1.25, "final-state_part_in_r²SCAN_eV": -2.9}], "in_r²SCAN": {"bader_charge_without_and_with_the_hole_e": [-1.13, -0.73], "species'_gain_of_bader_electrons_with_the_hole": 1.05, "correction_for_the_hole's_images_already_included_eV": -0.01}}, {"line": "Cu 2p3/2", "atom": "Cu8", "which_is": "surface Cu bonded to 7 Cu, and to C and Co of the species", "atoms_like_it_with_itself": 3, "bond_lengths_ang": {"Cu": "2.44 to 2.57", "species C": [2.25], "species Co": [2.62]}, "height_over_the_clean_face's_outermost_heavy_atom_ang": 0.1, "binding_energy_eV": {"r²SCAN": 932.67, "RPBE": 932.66, "PBEsol": 932.66}, "shifts": [{"from": "the substrate's own line", "eV": {"r²SCAN": -0.14, "RPBE": -0.15, "PBEsol": -0.15}, "initial-state_part_in_r²SCAN_eV": -0.34, "final-state_part_in_r²SCAN_eV": 0.2}], "in_r²SCAN": {"bader_charge_without_and_with_the_hole_e": [0.1, 0.59], "range_of_the_like_atoms'_initial-state_shifts_from_this_one_eV": [-0.02, 0.24], "correction_for_the_hole's_images_already_included_eV": 0.0}}, {"line": "Cu 2p3/2", "atom": "Cu9", "which_is": "surface Cu bonded to 11 Cu, and to Co of the species", "atoms_like_it_with_itself": 1, "bond_lengths_ang": {"Cu": "2.45 to 2.54", "species Co": [2.7]}, "height_over_the_clean_face's_outermost_heavy_atom_ang": -1.2, "binding_energy_eV": {"r²SCAN": 932.69, "RPBE": 932.7, "PBEsol": 932.7}, "shifts": [{"from": "the substrate's own line", "eV": {"r²SCAN": -0.11, "RPBE": -0.11, "PBEsol": -0.11}, "initial-state_part_in_r²SCAN_eV": -0.18, "final-state_part_in_r²SCAN_eV": 0.07}], "in_r²SCAN": {"bader_charge_without_and_with_the_hole_e": [0.0, 0.53], "correction_for_the_hole's_images_already_included_eV": 0.0}}, {"line": "Cu 2p3/2", "atom": "Cu10", "which_is": "surface Cu bonded to 7 Cu, and to C of the species", "atoms_like_it_with_itself": 1, "bond_lengths_ang": {"Cu": "2.46 to 2.54", "species C": [2.08]}, "height_over_the_clean_face's_outermost_heavy_atom_ang": 0.1, "binding_energy_eV": {"r²SCAN": 932.8, "RPBE": 932.79, "PBEsol": 932.79}, "shifts": [{"from": "the substrate's own line", "eV": {"r²SCAN": 0.0, "RPBE": -0.02, "PBEsol": -0.02}, "initial-state_part_in_r²SCAN_eV": -0.14, "final-state_part_in_r²SCAN_eV": 0.14}], "in_r²SCAN": {"bader_charge_without_and_with_the_hole_e": [0.14, 0.61], "correction_for_the_hole's_images_already_included_eV": 0.0}}, {"line": "Cu 2p3/2", "atom": "Cu11", "which_is": "surface Cu bonded to 7 Cu, and to C of the species", "atoms_like_it_with_itself": 1, "bond_lengths_ang": {"Cu": "2.48 to 2.53", "species C": [1.82]}, "height_over_the_clean_face's_outermost_heavy_atom_ang": 0.1, "binding_energy_eV": {"r²SCAN": 933.35, "RPBE": 933.34, "PBEsol": 933.34}, "shifts": [{"from": "the substrate's own line", "eV": {"r²SCAN": 0.54, "RPBE": 0.53, "PBEsol": 0.53}, "initial-state_part_in_r²SCAN_eV": 0.78, "final-state_part_in_r²SCAN_eV": -0.24}], "in_r²SCAN": {"bader_charge_without_and_with_the_hole_e": [0.16, 0.58], "correction_for_the_hole's_images_already_included_eV": 0.0}}], "agreement_of_the_functionals": {"shifts_whose_sign_they_agree_on": 10, "shifts_whose_sign_they_disagree_on": 0, "other_shifts_within_0.1_eV_of_zero_in_one_or_more": 1, "their_mean_span": "0.12 eV, or 7% of the shifts' mean size"}, "clean_face's_top_atoms'_binding_energies_in_r²SCAN_eV": ["Cu bonded to 7 Cu, 0.0 Å deep: 932.38", "Cu bonded to 11 Cu, 1.1 Å deep: 932.71", "Cu bonded to 12 Cu, 2.5 Å deep: 932.77"], "structure": {"about": "In Å, with z along the outward normal. The atoms with lines are numbered, and the rest of the species and the slab's nearest atoms follow.", "cell_ang": [[10.07, 0.0, 0.0], [0.0, 10.681, 0.0], [0.0, 0.0, 21.0]], "atoms": ["Co1 0.00 0.00 0.00", "C2 0.03 1.75 0.18", "O3 0.06 2.72 0.85", "C4 3.73 1.71 0.36", "C5 -0.73 -1.92 0.71", "C6 -1.17 -0.83 1.52", "O7 3.68 1.70 1.50", "Cu8 -1.26 -1.76 -1.47", "Cu9 0.02 -0.07 -2.70", "Cu10 1.29 1.65 -1.47", "Cu11 3.82 1.73 -1.45", "C -0.02 -0.17 2.04", "C 0.72 -1.92 0.73", "C 1.14 -0.83 1.55", "H -0.03 0.70 2.67", "H -2.20 -0.56 1.71", "H -1.35 -2.76 0.40", "H 1.34 -2.76 0.42", "H 2.16 -0.57 1.77", "Cu -1.25 1.66 -1.46", "Cu 1.31 -1.75 -1.46", "Cu -2.51 -0.06 -2.69", "Cu 2.56 -0.06 -2.71", "Cu 3.80 1.73 -3.94", "Cu -1.24 -1.85 -3.96", "Cu 1.29 1.72 -3.96", "Cu 2.53 3.48 -2.67", "Cu 5.07 -0.06 -2.69", "Cu 5.07 3.51 -2.68", "Cu 0.03 -0.06 -5.21", "Cu -2.48 -3.61 -2.65", "Cu 6.33 1.72 -1.54", "Cu 1.29 -1.85 -3.95", "Cu -3.78 -1.84 -1.55", "Cu -1.23 1.72 -3.96", "Cu 0.03 3.48 -2.69", "Cu 0.03 -3.60 -2.67", "Cu -1.23 -5.40 -1.55", "Cu 3.82 -1.83 -1.55", "Cu 1.28 5.27 -1.55", "Cu 2.53 -3.60 -2.65", "Cu -3.74 -1.85 -3.98", "Cu 6.32 1.73 -3.98"]}, "run_times": ["the ground state of a slab in VASP, in PBEsol and then RPBE and then r²SCAN (87 atoms): 3,882 s on 16 vCPUs (AMD EPYC).", "a core hole of a slab in VASP, in PBEsol and then RPBE and then r²SCAN, 11 runs (87 atoms): 2,066 to 4,893 s each on 16 vCPUs (AMD EPYC)."]}